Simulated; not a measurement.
{"formula": "Sc2Ti2Sb2N", "space_group": "I4/mmm", "property": "electric field gradients and quadrupole couplings", "method": {"name": "r²SCAN", "program": "dft", "known_error": "In our tests on 74 crystals, none a known magnet or with a U, 83 quadrupole couplings lay typically 10% from the measured ones, but small ones can be far off, and in four salts with nearly degenerate d orbitals Fe's Mössbauer splittings were mostly 1.6 to 3 times too large."}, "notes": ["The gradients are for atoms at rest. Vzz is the tensor's principal value of largest size. A coupling is the size of eQVzz/h, for the isotope's tabulated quadrupole moment Q (Stone, IAEA, INDC(NDS)-0833, 2021).", "Spin–orbit coupling is left out, which can move the gradients at and beside Sb. In our tests it moved some heavy elements' by next to nothing, and Bi's in Bi₂Se₃ by over half.", "The remaining notes are on the crystal's structure and ground state.", "r²SCAN can give a metal moments that are too large, or that the real one lacks, and can choose the wrong order."], "caution": "Some of these results are doubtful; see the notes after them.", "values": {"sites": {"Sc": {"Vzz_1e21_V_per_m2": -2.97, "asymmetry": 0.12, "isotope": "45Sc", "quadrupole_coupling_size_MHz": 15.8, "highest_NQR_line_MHz": 3.38}, "Ti": {"Vzz_1e21_V_per_m2": -9.03, "asymmetry": 0.07, "isotope": "49Ti", "quadrupole_coupling_size_MHz": 53.9, "highest_NQR_line_MHz": 11.5}, "Sb": {"Vzz_1e21_V_per_m2": -1.2, "asymmetry": 0.74, "Vzz_axis": "at 40° to its shortest bond (to Ti)", "isotope": "121Sb", "quadrupole_coupling_size_MHz": 15.7, "highest_NQR_line_MHz": 4.34}, "N": {"Vzz_1e21_V_per_m2": 2.45, "asymmetry": 0.41, "isotope": "14N", "quadrupole_coupling_size_MHz": 1.21, "highest_NQR_line_MHz": 1.03}}}, "structure": {"cell": {"a": 4.175, "c": 14.727}, "sites": [["Sc", "4e", 0, 0, 0.1569], ["Ti", "4c", 0, 0.5, 0], ["Sb", "4e", 0, 0, 0.3578], ["N", "2a", 0, 0, 0]], "relaxed_in": "r²SCAN", "starting_structure": "a calculated one from the Alexandria database"}, "ground_state": {"method": "r²SCAN", "program": "dft", "energy_above_hull_meV_per_atom": 83, "magnetic_order": "antiferromagnetic"}, "notes_on_the_results": {"notes": ["At Sb, a coarser mesh of k-points changes the gradient by 9%.", "By Löwdin's projections, Sb's p orbital along the axis of Vzz holds 1.34 electrons, and the two across it 1.34 each on average. These counts move charge from anions to cations, so they compare only between sites with like neighbours, and to about 0.03 electron. In our tests an imbalance of under 0.2 electron followed the gradient poorly.", "At Sc, Ti and N, a coarser mesh of k-points may change the gradient by up to a quarter, or by 0.04 × 10²¹ V/m² where it is small.", "The gradients are those of the magnetic state, whose order, uneven filling of the orbitals or slight distortion can give a site a gradient or an asymmetry that the structure's symmetry forbids. Where it makes a site's atoms differ, the largest is given. Vzz runs from −9.03 to −8.20 at Ti. An NQR line leaves out the hyperfine field of that order, which would split it.", "The remaining notes are on the crystal's structure and ground state.", "In its magnetic order, a distortion strains the crystal by up to 0.8% and shifts atoms by up to 0.02 Å, which is averaged out in the structure that is given."]}, "run_times": {"this_property": ["r²SCAN single point with electric field gradients, 2 runs (14 atoms, spin-polarised): 95 s (392 k-points) and 3.6 min (900 k-points) on 16 vCPUs.", "r²SCAN single point (14 atoms, 400 k-points, spin-polarised): 1.7 min on 16 vCPUs (AMD EPYC).", "Together these used 1.8 vCPU-hours."]}}